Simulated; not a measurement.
{"formula": "LaYF6", "space_group": "P4_2/m", "property": "relaxed structure and formation energy", "method": {"name": "r²SCAN", "program": "dft", "known_error": "On oxides and halides in our tests, it missed measured formation enthalpies by 0.07 eV per atom and volumes by 1% on average. Its competing phases and elements may have used any of our builds. Put on one zero, their energies agreed within 0.13 meV per atom in nine of ten, but about one magnetic run in fifty ended in another state."}, "notes": ["The hull is built from a list of measured and predicted phases of these elements, in the same method. Most of those were relaxed by a learned potential and then loosely by DFT, which in a few left the potential's cell as it was.", "In our tests the cohesive energies of 22 transition metals missed by 0.4 eV per atom on average, and a compound carries its elements' errors in proportion.", "A label such as F1 counts that element's sites, in the structure's order.", "The formation energy is relative to double hcp La, hcp Y (ferromagnetic in r²SCAN, unlike the real metal; the moments lower that metal by about 40 meV per Y atom) and F₂ molecules.", "Our list of phases has no other structure of this formula, so none was compared.", "The gap of a halide in r²SCAN is typically 25 to 35% too narrow, by our tests."], "structure": {"cell": {"a": 5.408, "c": 7.967}, "sites": [["La", "2a", 0, 0, 0], ["Y", "2f", 0.5, 0.5, 0.25], ["F", "4j", 0.3035, 0.3569, 0], ["F", "8k", 0.1773, 0.2735, 0.3122]], "relaxed_in": "r²SCAN", "before_relaxation": {"source": "a calculated one from the Alexandria database", "space_group": "P4_2/m", "cell": {"a": 5.503, "c": 8.103}, "sites": [["La", "2a", 0, 0, 0], ["Y", "2f", 0.5, 0.5, 0.25], ["F", "4j", 0.3132, 0.3382, 0], ["F", "8k", 0.2039, 0.2487, 0.3164]]}}, "values": {"formation_energy_eV_per_atom": -4.405, "energy_above_hull_meV_per_atom": 92, "cohesive_energy_eV_per_atom": 6.07, "band_gap_eV": 7.08, "gap_is_direct": true, "least_direct_gap_eV": 7.08, "density_g_per_cm3": 4.87, "volume_Å3_per_atom": 14.56, "magnetic_order": "none", "dimensions_of_bonding": 3, "is_polar": false, "nearest_neighbours_Å": {"Y–F": 2.19, "La–F": 2.31}, "neighbours": {"La": "6 F (4 at 2.31 and 2 at 2.53 Å) [LaF₆ octahedron, angles 81 to 99°; 4 more F at 3.05 Å]", "Y": "8 F (4 at 2.19 and 4 at 2.39 Å) [distorted YF₈ triangular dodecahedron]", "F1": "2 Y at 2.39 Å and 1 La at 2.53 Å", "F2": "1 Y at 2.19 Å and 1 La at 2.31 Å"}, "shortest_distances_of_other_pairs_Å": {"La–La": 3.98, "Y–Y": 3.98}, "lowest_mixture_of_other_formulas": [{"formula": "LaF3", "space_group": "P-3c1", "share_of_atoms": 0.5, "formation_energy_eV_per_atom": -4.508, "structure_is_from": "the Materials Project"}, {"formula": "YF3", "space_group": "Pnma", "share_of_atoms": 0.5, "formation_energy_eV_per_atom": -4.486, "structure_is_from": "the Materials Project"}], "energy_above_that_mixture_meV_per_atom": 92}, "notes_on_the_results": {"notes": ["DFT reaches this structure both by itself and after a learned potential has taken the relaxation's first steps. No distortion of lower symmetry was looked for, except any that an order of spins or orbitals brings, so the crystal may be unstable against one.", "Through its 6 F, La shares corners with 8 Y. Through its 8 F, Y shares edges with 2 Y, and corners with 8 La.", "No moments survive from a start with parallel spins.", "The band gap is direct, at Γ."]}, "run_times": {"relaxation_and_ground_state": ["The learned potential PET-MAD, first guess at the structure, which DFT may not use (16 atoms): 14 s on 4 vCPUs (AMD EPYC).", "r²SCAN single point, 3 runs (16 atoms): from 9 s to 10 s (both of those: 36 k-points, spin-polarised) on 4 vCPUs (AMD EPYC), summing to 28 s.", "r²SCAN relaxation, 2 runs (16 atoms, 36 k-points, 6 steps): 12 to 14 s each on 4 vCPUs (AMD EPYC).", "r²SCAN single point with band energies, 2 runs (16 atoms, 36 k-points): 7 s (bands at 6 k-points) and 16 s (bands at 54 k-points) on 4 vCPUs (AMD EPYC).", "Together these used 6.1 vCPU-minutes."]}}